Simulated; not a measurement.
{"formula": "InNbF5", "space_group": "Imma", "property": "lattice thermal conductivity", "of": {"temperature_K": 300}, "method": {"name": "harmonic phonons by finite displacements in r²SCAN+rVV10", "program": "Our DFT code for the forces and phonopy 4.13 for the interpolation, with our own scripts for the force constants and sums", "known_error": "In our tests of r²SCAN, 11 of 136 crystals with a measured structure had an imaginary mode, and in 7 crystals whose lowest mode was at 20i to 73i cm⁻¹, VASP's lay within 9 cm⁻¹ of it."}, "notes": ["Its magnetic state has less symmetry than its space group, as has any distortion that comes with it, which can split modes, and where it makes two kinds of one named point, the softer is listed.", "The remaining notes are on the crystal's structure and ground state.", "Without a U, the gap in r²SCAN+rVV10 of a compound with moments on an open d shell can be several times too narrow.", "r²SCAN+rVV10 can choose the wrong magnetic order, or give one to a crystal that really has none."], "caution": "Some of these results are doubtful; see the notes after them.", "structure": {"cell": {"a": 7.975, "b": 8.019, "c": 7.837}, "sites": [["In", "4e", 0, 0.25, 0.7492], ["Nb", "4c", 0.25, 0.25, 0.25], ["F", "4e", 0, 0.25, 0.1871], ["F", "8g", 0.25, 0.0087, 0.25], ["F", "8i", 0.1831, 0.25, 0.491]], "relaxed_in": "r²SCAN+rVV10", "starting_structure": "a calculated one from the Alexandria database"}, "values": {"conductivity_W_per_m_K": null}, "ground_state": {"method": "r²SCAN+rVV10", "program": "our DFT code", "energy_above_hull_meV_per_atom": 88, "magnetic_order": "ferromagnetic", "kind_of_order_is_decided_in_this_method": false}, "notes_on_the_results": {"notes": ["No conductivity was calculated, since the Boltzmann equation needs every phonon to be real.", "There are imaginary modes at 3 of the 6 wavevectors that were calculated. The lowest calculated mode is 114i cm⁻¹ at Γ. It has 61% of its kinetic energy on In and 39% on F. F moves furthest. So the crystal would distort at 0 K, unless zero-point motion prevents it. Heat can make such a structure stable, which harmonic phonons can't show.", "The remaining notes are on the crystal's structure and ground state.", "The magnetic order is undecided, since an order that lay near or below parallel spins in rougher runs has no final run on this structure.", "A distortion to a lower symmetry strains the crystal by up to 0.5% and shifts atoms by up to 0.07 Å, which is averaged out in the structure that is given."]}, "run_times": {"this_property": ["Our DFT code, r²SCAN+rVV10 single point, 108 runs (spin-polarised): from 22 s (14 atoms, 6×6×6 k-mesh) to 2.9 min (28 atoms, 108 k-points) on 16 vCPUs, summing to 2.3 h.", "Our DFT code, PBEsol+U single point, 2 runs (28 atoms, 18 k-points, spin-polarised): 25 s each on 4 vCPUs (AMD EPYC).", "Our DFT code, PBEsol+U single point (14 atoms, 180 k-points, spin-polarised): 13 s on 16 vCPUs (AMD EPYC).", "Our DFT code, PBEsol+U search for the lowest filling of the orbitals (28 atoms, 9 k-points, spin-polarised, light settings): 3.3 min on 4 vCPUs (AMD EPYC).", "Our DFT code, PBEsol+U relaxation, 3 runs (28 atoms, spin-polarised): from 13 s (18 k-points, 2 steps) to 39 s (18 k-points, 16 steps) on 16 vCPUs (AMD EPYC), summing to 79 s.", "Our DFT code, PBEsol+U single point with band energies, 2 runs (14 atoms, 180 k-points, spin-polarised): 14 s (bands at 42 k-points) and 25 s (bands at 78 k-points) on 16 vCPUs (AMD EPYC).", "Our DFT code, PBEsol+U DFPT permittivity and Born charges with their ground state (14 atoms, 60 k-points, further k-points of its own for the field's response, spin-polarised): 51 s on 16 vCPUs (AMD EPYC).", "phonopy, phonon spectrum and thermal properties from given force constants (14 atoms): 7 s on 4 vCPUs (AMD EPYC).", "phonopy, phonon density of states from given force constants (14 atoms): 4 s on 4 vCPUs (AMD EPYC).", "Together these used 38 vCPU-hours."]}}